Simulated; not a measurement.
{"formula": "Fe7O8", "space_group": "P-1", "property": "band gap", "method": {"name": "HSE06, without phonons or spin–orbit coupling", "program": "dft", "known_error": "In our tests on 44 magnetic insulators of 3d metals, HSE06 missed the measured gap, mostly an edge of absorption, by 0.7 eV on average, and was usually too wide."}, "notes": ["Those differ slightly, which adds to the error of any difference between the runs, and can by itself fail a check.", "The least direct gap is taken within one spin.", "Coordinates of k are in the reciprocal axes of the conventional cell.", "The remaining notes are on the crystal's structure and ground state.", "r²SCAN+U can choose the wrong magnetic order, or give one to a crystal that really has none."], "caution": "The crystal's structure or ground state is in some doubt; see the notes after the results.", "structure": {"cell": {"a": 6.045, "b": 6.045, "c": 10.505, "alpha": 74.01, "beta": 73.46, "gamma": 60.71}, "sites": [["Fe", "1a", 0, 0, 0], ["Fe", "1b", 0, 0, 0.5], ["Fe", "1c", 0, 0.5, 0], ["Fe", "1d", 0.5, 0, 0], ["Fe", "1e", 0.5, 0.5, 0], ["Fe", "1f", 0.5, 0, 0.5], ["Fe", "1g", 0, 0.5, 0.5], ["Fe", "1h", 0.5, 0.5, 0.5], ["Fe", "2i", 0.2408, 0.2589, 0.2512], ["Fe", "2i", 0.251, 0.7552, 0.7514], ["Fe", "2i", 0.254, 0.752, 0.2505], ["O", "2i", 0.1161, 0.1486, 0.1183], ["O", "2i", 0.1229, 0.6558, 0.6218], ["O", "2i", 0.1305, 0.1276, 0.6073], ["O", "2i", 0.1417, 0.6378, 0.1151], ["O", "2i", 0.3516, 0.8814, 0.3812], ["O", "2i", 0.3666, 0.3745, 0.893], ["O", "2i", 0.3819, 0.3577, 0.3821], ["O", "2i", 0.3988, 0.8351, 0.8742]], "relaxed_in": "r²SCAN+U (U = 2.5 eV on Fe)", "starting_structure": "a calculated one from the Materials Project"}, "values": {"band_gap_eV": 1.38, "gap_type": "indirect", "valence_top_at": "zone-boundary point k = (0, 0.5, 0.5)", "conduction_bottom_at": "zone-boundary point k = (0.5, 0, 0.5)", "least_direct_gap_eV": 1.48, "least_direct_gap_at": "zone-boundary point k = (0.5, 0.5, 0)", "sizes_of_the_largest_moments_within_atomic_spheres_μB": {"Fe": 4.02, "O": 0.1}}, "ground_state": {"method": "r²SCAN+U", "program": "dft", "energy_above_hull_meV_per_atom": 69, "band_gap_eV": 0.96, "magnetic_order": "ferrimagnetic"}, "notes_on_the_results": {"notes": ["Both edges belong to the majority spin.", "The remaining notes are on the crystal's structure and ground state.", "The lowest calculated mixture of competing phases rests on the fitted energy of Fe, with which that metal's compounds are usually off by 0.1 eV for each of its atoms, and seldom by over 0.3. Alloys and other metal-rich compounds of Fe are left out in r²SCAN+U, and one of them might lower the mixture."]}, "run_times": {"this_property": ["HSE06 single point with band energies (30 atoms, 24 k-points, bands at 5 k-points, spin-polarised): 3.1 min on 16 vCPUs (AMD EPYC).", "PBEsol+U single point, 2 runs (30 atoms, 12 k-points, spin-polarised): 22 to 33 s each on 4 vCPUs (AMD EPYC).", "PBEsol+U search for the lowest filling of the orbitals (30 atoms, 12 k-points, spin-polarised, light settings): 3.0 min on 4 vCPUs (AMD EPYC).", "HSE06 single point with band energies (30 atoms, 24 k-points, bands at 5 k-points, spin-polarised): 23 min on 16 vCPUs (AMD EPYC).", "Together these used 7.3 vCPU-hours."]}}